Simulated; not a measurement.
{"formula": "Cu3Ag", "space_group": "C2/m", "property": "relaxed structure and formation energy", "method": {"name": "r²SCAN", "program": "dft", "known_error": "On alloys and other crystals with few anions or none in our tests, it missed measured formation enthalpies by 0.05 eV per atom and volumes by 1.5% on average. Its competing phases and elements may have used any of our builds. Put on one zero, their energies agreed within 0.13 meV per atom in nine of ten, but about one magnetic run in fifty ended in another state."}, "notes": ["A learned potential took the relaxation's first steps, and DFT finished it. No distortion of lower symmetry was looked for, except any that an order of spins or orbitals brings, so the crystal may be unstable against one.", "The hull is built from a list of measured and predicted phases of these elements, in the same method. Most of those were relaxed by a learned potential and then loosely by DFT, which in a few left the potential's cell as it was.", "In our tests the cohesive energies of 22 transition metals missed by 0.4 eV per atom on average, and a compound carries its elements' errors in proportion.", "The states at the Fermi level are averaged over about 0.1 eV.", "A label such as Cu1 counts that element's sites, in the structure's order.", "The formation energy is relative to fcc Cu and fcc Ag."], "values": {"formation_energy_eV_per_atom": 0.103, "energy_above_hull_meV_per_atom": 103, "cohesive_energy_eV_per_atom": 3.54, "band_gap_eV": 0.0, "states_at_fermi_level_per_eV_per_atom": 0.29, "unenhanced_sommerfeld_coefficient_mJ_per_K2_per_mol_of_atoms": 0.69, "density_g_per_cm3": 9.53, "volume_Å3_per_atom": 13.0, "magnetic_order": "none", "dimensions_of_bonding": 3, "is_polar": false, "nearest_neighbours_Å": {"Cu–Cu": 2.48, "Cu–Ag": 2.61}, "neighbours": {"Cu1": "10 Cu at 2.48 to 2.73 Å and 2 Ag at 2.65 Å [cuboctahedron]", "Cu2": "7 Cu (2 at 2.59, 4 at 2.68 and 1 at 2.73 Å) and 5 Ag (2 at 2.61, 2 at 2.66 and 1 at 2.74 Å) [cuboctahedron]", "Cu3": "11 Cu at 2.50 to 2.72 Å and 1 Ag at 2.63 Å [cuboctahedron]", "Ag": "8 Cu at 2.61 to 2.74 Å and 4 Ag (2 at 2.68 and 2 at 2.82 Å) [cuboctahedron]"}, "lowest_mixture_of_other_formulas": [{"formula": "Cu", "share_of_atoms": 0.75}, {"formula": "Ag", "share_of_atoms": 0.25}], "energy_above_that_mixture_meV_per_atom": 103}, "structure": {"cell": {"a": 17.154, "b": 2.679, "c": 4.536, "beta": 93.61}, "sites": [["Cu", "4i", 0.054, 0, 0.1942], ["Cu", "4i", 0.1857, 0, 0.564], ["Cu", "4i", 0.4381, 0, 0.3256], ["Ag", "4i", 0.319, 0, 0.9313]], "relaxed_in": "r²SCAN", "before_relaxation": {"source": "a calculated one from the Open Quantum Materials Database", "space_group": "C2/m", "cell": {"a": 17.514, "b": 2.694, "c": 4.637, "beta": 95.21}, "sites": [["Cu", "4i", 0.0563, 0, 0.1931], ["Cu", "4i", 0.185, 0, 0.5609], ["Cu", "4i", 0.4402, 0, 0.3211], ["Ag", "4i", 0.3183, 0, 0.9347]]}}, "notes_on_the_results": {"notes": ["Another structure of this formula, one from OQMD in space group P4/nmm, lies 45 meV per atom below the crystal. That structure has a formation energy of 0.058 eV per atom and 12.9 Å³ per atom, and is listed with 8 atoms in its primitive cell. On its own mesh of k-points, that structure's gap is zero in r²SCAN.", "No lower state came from starting with parallel spins."]}, "run_times": {"relaxation_and_ground_state": ["The learned potential PET-MAD, first guess at the structure, which DFT may not use (8 atoms): 12 s on 4 vCPUs (AMD EPYC).", "r²SCAN single point, 4 runs (8 atoms): from 15 s (80 k-points, spin-polarised) to 29 s (320 k-points, spin-polarised, light settings) on 4 vCPUs (Intel Xeon), summing to 84 s.", "r²SCAN single point (8 atoms, 960 k-points): 18 s on 16 vCPUs (Intel Xeon).", "r²SCAN relaxation, 2 runs (8 atoms): 12 s (360 k-points, 8 steps) and 24 s (960 k-points, 6 steps) on 16 vCPUs (Intel Xeon).", "r²SCAN single point with band energies (8 atoms, 450 k-points, bands at 540 k-points): 21 s on 16 vCPUs (Intel Xeon).", "Together these used 26 vCPU-minutes."]}}